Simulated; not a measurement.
{"formula": "Mg4RhPd2", "space_group": "Cmmm", "property": "plasma frequency and Fermi velocity", "method": {"name": "r²SCAN", "program": "The DFT code and BoltzTraP2 26.3.1", "known_error": "In our tests on 28 metals, its plasma frequencies missed the measured ones by 13% in the median and were mostly too high, most of all in the magnets Fe and FeSn, at 1.7 and 2.6 times the measured."}, "notes": ["BoltzTraP2 interpolated the bands from 1793 irreducible k-points. The sums over the Fermi surface are at 300 K, without spin–orbit coupling. The plasma frequency is Drude's, unscreened. All electrons are taken to have one mean free path λ, which isn't calculated. Correlations that make electrons heavier are left out."], "values": {"plasma_frequency_eV": 4.71, "rms_fermi_velocity_1e5_m_per_s": 6.47, "resistivity_times_mean_free_path_1e-16_ohm_m2": 15.5, "lowest_plasma_frequency_eV": 4.57, "highest_plasma_frequency_eV": 4.81, "resistivity_times_mean_free_path_along_best_axis_1e-16_ohm_m2": 15.1, "resistivity_times_mean_free_path_along_worst_axis_1e-16_ohm_m2": 16.2}, "structure": {"cell": {"a": 6.202, "b": 8.839, "c": 4.445}, "sites": [["Mg", "4e", 0.25, 0.25, 0], ["Mg", "4h", 0.257, 0, 0.5], ["Rh", "2a", 0, 0, 0], ["Pd", "4j", 0, 0.2397, 0.5]], "relaxed_in": "r²SCAN", "starting_structure": "a calculated one from the Alexandria database"}, "ground_state": {"method": "r²SCAN", "program": "dft", "energy_above_hull_meV_per_atom": 72, "magnetic_order": "none"}, "notes_on_the_results": {"notes": ["The plasma frequency is 4.81 eV along b, 4.76 along c and 4.57 along a, with a root mean square of 4.71. On their own k-mesh, these sums have 0.35 states per eV and atom at the Fermi level.", "The resistivity times λ is 15.1 × 10⁻¹⁶ Ω m² along b, 15.3 along a and 16.2 along c, with a harmonic mean of 15.5."]}, "run_times": {"this_property": ["r²SCAN single point with band energies (7 atoms, 420 k-points, bands at 115 k-points): 18 s on 4 vCPUs (AMD EPYC).", "r²SCAN single point with band energies, 6 runs (7 atoms, 420 k-points): from 9 s (bands at 283 k-points) to 16 s (bands at 1,793 k-points) on 16 vCPUs (AMD EPYC), summing to 67 s.", "BoltzTraP2, band interpolation and Boltzmann transport, 4 runs (7 atoms, 5 bands): from 10 s (115 irreducible k-points) to 30 s (1,793 irreducible k-points) on 4 vCPUs (AMD EPYC), summing to 67 s.", "Together these used 24 vCPU-minutes."]}}